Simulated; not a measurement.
{"title": "Dissociative adsorption, on bare β-Si₃N₄(0001): Hf(NMe₂)₄ dissociates at its bond to NMe₂", "sort": "dissociative adsorption", "process": "Steps of this sort occur in chemical vapour and atomic layer deposition. These molecules and this surface are one of many combinations that were calculated for comparison, and need not be a working process.", "equation": "Hf(NMe₂)₄ → Hf(NMe₂)₃* + NMe₂*", "notation": "A star marks what is bound to the surface. NMe₂ is dimethylamido.", "surface": "bare β-Si₃N₄(0001)", "molecules": ["Hf(NMe₂)₄, tetrakis(dimethylamido)hafnium (TDMAH)"], "series": [{"series": "on several surfaces: Hf(NMe₂)₄ dissociates at its bond to NMe₂", "what_changes": "the surface", "here": "bare β-Si₃N₄(0001)"}, {"series": "on bare β-Si₃N₄(0001): M(NMe₂)₄ dissociates at its bond to NMe₂", "what_changes": "the central atom M", "here": "Hf"}, {"series": "on bare β-Si₃N₄(0001): HfL₄ dissociates at its bond to L", "what_changes": "the ligand L", "here": "NMe₂"}, {"series": "on bare β-Si₃N₄(0001): Hf(NMe₂)₄ loses one NMe₂ after another, the first as it arrives from the gas", "what_changes": "the number of ligands already lost", "here": 0}], "method": {"slab": "The slab was cut from the bulk crystal, with five atomic planes. Its lowest layers are held at the bulk's places, and their cut bonds are capped with H. Its top was annealed with the learned potential PET-MAD-S 1.6, and r²SCAN+rVV10 then chose among several forms. The cell has r²SCAN+rVV10's own lattice constants. This is the cleaved face, whose threefold Si and twofold N atoms have states in the gap. The crystal's own narrow channels run straight through the slab, to its held back. For this record DFT relaxed all but the 60 held atoms of the slab's 123 (Si₄₅N₆₀H₁₈), in a periodic cell of 13.16 by 13.16 Å at 120° (1.50 nm²) that is 25 Å high.", "dft": "Plane-wave PAW DFT in our DFT code, with a cutoff of 510 eV (around which the plane waves fade out), the Γ point alone, Gaussian smearing of 0.01 eV and a dipole correction. Each gas is one molecule in a box, at the same cutoff. Structures were converged on r²SCAN+rVV10's own forces, to 0.03 eV/Å unless a doubt says otherwise, by our optimiser, in which a learned potential only chooses the next point. Each energy is then a single point with a search for lower electronic states, magnetic ones included. The values in HSE06-D3(BJ), rev-vdW-DF2, RPBE and ωB97M-V are such single points on r²SCAN+rVV10's structures, and not those methods' own minima or saddles. RPBE has no dispersion term, so can put a state that dispersion binds, as it does a large adsorbed molecule, far too high. The values on a finer k-mesh are single points on the same structures. VASP 6.6.1 repeated r²SCAN+rVV10's single points, with its own PAW datasets and a cutoff of 600 eV.", "search": "Paths were searched with the potential PET-MAD (PET-MAD-S 1.6, learned from r²SCAN without spin), with D3(BJ) added. From 12 choices of reacting atoms it relaxed 224 poses with the bonds half made, tried to climb from 32 of them to saddles, and drove the bonds from 20 other starts, and found 8 paths, repeats included. The choices were of these sorts: with the molecule's Hf brought to an N atom bonded to two Si, and its N to a Si atom bonded to three N, across the bond between those; with the molecule's Hf brought to an N atom bonded to two Si, and its N to a Si atom bonded to three N; with the molecule's Hf brought to an N atom bonded to three Si, and its N to a Si atom bonded to three N, across the bond between those; with the molecule's Hf brought to an N atom bonded to three Si, and its N to a Si atom bonded to three N. A second learned potential made 183 further searches for saddles and relaxed 200 poses of the adsorbed gas. 5 of the lowest paths were then tried in DFT. The record gives one that runs downhill from the gas if there is one, and otherwise the lowest, preferring those without side reactions. Each saddle has a negative curvature in DFT, and was followed down on both sides. A lower path, or another reaction altogether, may exist. Any barrier between the gas and the path's start wasn't searched for in DFT.", "zero_point_terms": "They are harmonic, from the vibrations of 24 atoms at and around the reacting bonds, with all the others held. Each is for r²SCAN+rVV10's own states, and needn't suit a method whose value is between others. None is given for a value whose free molecule isn't wholly among those atoms.", "warnings": "The optimiser's points go through the program's interface for dynamics, which can warn of a trajectory's energy whenever the search jumps to an unrelated structure. A real change of electronic state at a given structure shows against its single point, and is then listed as a doubt."}, "known_errors": ["This sort of step missed our check against measurements. Against 2 measured activation energies of water's and methanol's sticking on Si(001), with zero-point terms added, r²SCAN+rVV10 was off by 0.45 eV on average (123% of their mean size), and too low in each. On the same structures the error was 0.27 eV (74%) in HSE06-D3(BJ), 0.33 eV (92%) in rev-vdW-DF2, 0.15 eV (40%) in RPBE. An apparent activation energy of sticking is only a rough measure of the saddle's energy from the gas. No precursor was checked.", "In 97 random steps of this kind, searched with one potential, a second search with twice the tries found a path more than 0.1 eV lower, or one with no barrier, in 16, where barriers averaged 0.9 eV. Three slower ones hadn't ended, and neither search can find a mechanism that wasn't among its routes.", "On our structures, mostly of non-metals, VASP's single points repeated 133 of r²SCAN+rVV10's barriers to 0.008 eV on average (1% of their mean size), and 159 reaction energies to 0.012 eV (1%). A finer k-mesh moved such values by under 0.01 eV on average (under 1%), and by 0.17 eV at most.", "Energies are electronic ones, extrapolated to no smearing, with no zero-point, thermal or entropy terms and no spin–orbit coupling. They hold for this slab and coverage, and the slab's size wasn't varied for this case."], "doubts": ["Some of these results are doubtful; see the notes after them."], "reacting_bonds": {"site_and_mechanism": "with the molecule's Hf brought to an N atom bonded to two Si, and its N to a Si atom bonded to three N, across the bond between those", "bonds_to_form": ["Hf124–N101", "N135–Si89"], "bonds_to_break": ["Hf124–N135"], "bonds_free_to_break_or_stay": ["N101–Si89"]}, "outcome": "One saddle was found on the path.", "values": [{"quantity": "barrier", "definition": "The energy of the saddle less that of the adsorbed complex. The path itself starts 0.71 eV above the latter, and no barrier between those two was calculated.", "eV": {"r²SCAN+rVV10": 0.83, "HSE06-D3(BJ)": 0.92, "rev-vdW-DF2": 0.78, "RPBE": 0.67, "ωB97M-V": 0.75, "r²SCAN+rVV10 on a finer k-mesh": 0.84, "r²SCAN+rVV10 in VASP": 0.85}, "agreement": "The slab's 4 methods with dispersion span 0.17 eV, or 20% of r²SCAN+rVV10's value.", "zero_point_term_to_add_eV": {"r²SCAN+rVV10": -0.05}}, {"quantity": "saddle's energy from the gas", "definition": "The energy of the saddle less that of the reactants apart. It's negative where the saddle lies below the gas's level.", "eV": {"r²SCAN+rVV10": -5.43, "HSE06-D3(BJ)": -5.72, "rev-vdW-DF2": -4.83, "RPBE": -1.86, "ωB97M-V": -5.73, "r²SCAN+rVV10 on a finer k-mesh": -5.43, "r²SCAN+rVV10 in VASP": -5.53}, "agreement": "The slab's 4 methods with dispersion agree on the sign, and span 0.90 eV, or 17% of r²SCAN+rVV10's value. RPBE, without dispersion, has the same sign as r²SCAN+rVV10."}, {"quantity": "reverse barrier, with further reactions", "definition": "The energy of the saddle less that of the path's end. It isn't that of the equation as written, since other bonds have changed too (in the path's end, Si88–H150 formed, and C145–H150 parted).", "eV": {"r²SCAN+rVV10": 0.6, "HSE06-D3(BJ)": 0.57, "rev-vdW-DF2": 0.61, "RPBE": 0.28, "ωB97M-V": 0.48, "r²SCAN+rVV10 on a finer k-mesh": 0.61, "r²SCAN+rVV10 in VASP": 0.64}, "agreement": "The slab's 4 methods with dispersion span 0.13 eV, or 22% of r²SCAN+rVV10's value.", "zero_point_term_to_add_eV": {"r²SCAN+rVV10": 0.04}}, {"quantity": "adsorption energy", "definition": "The energy of the adsorbed complex less that of the reactants apart. It's negative where the gas binds, before it reacts. Only places near the reacting sites were searched.", "eV": {"r²SCAN+rVV10": -6.26, "HSE06-D3(BJ)": -6.64, "rev-vdW-DF2": -5.61, "RPBE": -2.53, "ωB97M-V": -6.48, "r²SCAN+rVV10 on a finer k-mesh": -6.27, "r²SCAN+rVV10 in VASP": -6.38}, "agreement": "The slab's 4 methods with dispersion agree on the sign, and span 1.03 eV, or 16% of r²SCAN+rVV10's value. RPBE, without dispersion, has the same sign as r²SCAN+rVV10."}, {"quantity": "reaction energy, with further reactions", "definition": "The energy of the path's end less that of the reactants apart. It's negative where the step releases energy. The product is the minimum in which this path ends, and may not be the lowest. It isn't that of the equation as written, since other bonds have changed too (in the path's end, Si88–H150 formed, and C145–H150 parted).", "eV": {"r²SCAN+rVV10": -6.03, "HSE06-D3(BJ)": -6.29, "rev-vdW-DF2": -5.44, "RPBE": -2.14, "ωB97M-V": -6.21, "r²SCAN+rVV10 on a finer k-mesh": -6.04, "r²SCAN+rVV10 in VASP": -6.17}, "agreement": "The slab's 4 methods with dispersion agree on the sign, and span 0.85 eV, or 14% of r²SCAN+rVV10's value. RPBE, without dispersion, has the same sign as r²SCAN+rVV10."}, {"quantity": "reaction energy to the lowest product found", "definition": "The same equation's energy, to the lowest product found, which DFT relaxed from a like state that this or another case had reached on the same face. This case's series take this value. Its route or site, before it relaxed: with Hf on three N atoms of the face and each of its three ligands bridging to Si, as Sn is in a like step. In it N126 is bonded to C125, C127, Si89 and Hf124; N135 is bonded to C136, C134 and Si92; N144 is bonded to C145, C143, Si85 and Hf124; N153 is bonded to C154, C152, Si93 and Hf124.", "eV": {"r²SCAN+rVV10": -10.63, "HSE06-D3(BJ)": -11.26, "rev-vdW-DF2": -9.79, "RPBE": -6.21, "ωB97M-V": -11.27, "r²SCAN+rVV10 on a finer k-mesh": -10.64, "r²SCAN+rVV10 in VASP": -10.79}, "agreement": "The slab's 4 methods with dispersion agree on the sign, and span 1.48 eV, or 14% of r²SCAN+rVV10's value. RPBE, without dispersion, has the same sign as r²SCAN+rVV10."}], "notes": ["The first search's path had its top at -5.43 eV from the reactants apart in r²SCAN+rVV10, and a saddle at which none of the step's bonds was clearly changing. So the search was repeated from another seed. That gave a path whose saddles and end reach -5.43 eV, and whose last energy, with any further reactions, is -6.03 eV. It was less sound or not clearly better, so this record gives the first. The first's last energy is -6.03 eV.", "No rate is given, since the barrier or the vibrations that were calculated don't support one."], "states": {"about": "All of these are r²SCAN+rVV10's, unless a key names another method. An atom's number is its place in the cell, and a bonded neighbour is any atom within about 1.3 times the sum of the covalent radii, which at a saddle can be a mere contact. Energies count from the surface before the step, with any arriving gas far away. An imaginary wavenumber is from DFT's curvature along a direction that the optimiser's model gave, so its size is a lower limit. A slab's gap and edges are those of the whole thin slab at its k-points, surface states and underside included, so they aren't the material's own. Where a molecule has no bound empty level, its LUMO is a state of its box. The dipole is the whole cell's, and is positive where its positive end is on top.", "in_order": [{"state": "the surface before the step", "is": "a minimum", "lengths_Å": {"N101–Si89": 1.6}, "bonded_neighbours_Å": {"Si89": "N101 1.60, N83 1.70, N95 1.74", "N101": "Si89 1.60, Si65 1.68"}, "bader_charges_e": {"Si89": 3.04, "N101": -2.25}, "gap_eV": {"r²SCAN+rVV10": 2.91, "HSE06-D3(BJ)": 3.8}, "band_edges_from_the_vacuum_eV": {"r²SCAN+rVV10": {"highest_filled": -6.19, "lowest_empty": -3.28}, "HSE06-D3(BJ)": {"highest_filled": -6.75, "lowest_empty": -2.95}}, "dipole_e_Å": -1.13}, {"state": "the arriving gas", "is": "a molecule of HfC₈H₂₄N₄", "lengths_Å": {"Hf124–N135": 2.03}, "bonded_neighbours_Å": {"Hf124": "N153 2.03, N126 2.03, N135 2.03, N144 2.04", "N135": "C134 1.44, C136 1.45, Hf124 2.03"}, "bader_charges_e": {"Hf124": 2.4, "N135": -1.27}, "homo_lumo_gap_eV": {"r²SCAN+rVV10": 4.44, "HSE06-D3(BJ)": 4.79}}, {"state": "the adsorbed complex", "is": "a minimum off the path, the lowest that was found with the gas whole, which may lie at another site", "energy_eV": -6.26, "lengths_Å": {"Hf124–N135": 2.23, "Hf124–N95": 2.17, "N144–Si89": 1.87}, "bonded_neighbours_Å": {"Si89": "N101 1.63, N83 1.72, N95 1.81, N144 1.87", "N95": "Si89 1.81, Si86 1.82, Si92 1.82, Hf124 2.17", "Hf124": "N153 2.03, N95 2.17, N126 2.22, N144 2.22, N135 2.23, C152 2.70, C145 2.80, C125 2.84", "N135": "C136 1.48, C134 1.49, Si86 1.88, Hf124 2.23", "N144": "C143 1.48, C145 1.49, Si89 1.87, Hf124 2.22"}, "bader_charges_e": {"Si89": 3.17, "N95": -2.31, "Hf124": 2.42, "N135": -1.47, "N144": -1.47, "sum over the atoms from the gas": -0.17}, "gap_eV": {"r²SCAN+rVV10": 2.47, "HSE06-D3(BJ)": 3.37}, "dipole_e_Å": 0.78, "other_bonds_since_the_reactants": "Si86–N135, Si89–N144, Si92–N126 and N95–Hf124 formed"}, {"state": "the path's start", "is": "a minimum", "energy_eV": -5.56, "lengths_Å": {"Hf124–N101": 2.16, "N135–Si89": 1.78, "Hf124–N135": 2.4, "N101–Si89": 1.69}, "other_bonds_since_the_reactants": "Si86–N153 formed"}, {"state": "the saddle", "is": "a saddle", "energy_eV": -5.43, "lengths_Å": {"Hf124–N101": 2.13, "N135–Si89": 1.76, "Hf124–N135": 2.75, "N101–Si89": 1.71}, "angles_deg": {"N135–Hf124–N101": 62, "Si89–N101–Hf124": 102, "Hf124–N135–Si89": 80, "N101–Si89–N135": 95}, "imaginary_wavenumber_per_cm": 33, "bonded_neighbours_Å": {"Si89": "N101 1.71, N83 1.74, N135 1.76, N95 1.77", "N101": "Si65 1.71, Si89 1.71, Hf124 2.13", "Hf124": "N144 2.02, N126 2.06, N101 2.13, N153 2.20, N135 2.75, C143 2.86", "N135": "C136 1.47, C134 1.48, Si89 1.76, Hf124 2.75"}, "bader_charges_e": {"Si89": 3.18, "N101": -2.23, "Hf124": 2.47, "N135": -1.51, "sum over the atoms from the gas": -0.09}, "gap_eV": {"r²SCAN+rVV10": 2.41, "HSE06-D3(BJ)": 3.27}, "dipole_e_Å": 0.08, "other_bonds_since_the_reactants": "Si86–N153 formed"}, {"state": "the path's end", "is": "a minimum", "energy_eV": -6.03, "lengths_Å": {"Hf124–N101": 2.14, "N135–Si89": 1.71, "Hf124–N135": 4.01, "N101–Si89": 1.75}, "bonded_neighbours_Å": {"Si89": "N135 1.71, N101 1.75, N95 1.78, N83 1.78", "N101": "Si65 1.73, Si89 1.75, Hf124 2.14", "Hf124": "N126 2.06, N101 2.14, N144 2.20, N153 2.23, N104 2.38, N74 2.77", "N135": "C136 1.45, C134 1.46, Si89 1.71"}, "bader_charges_e": {"Si89": 3.19, "N101": -2.2, "Hf124": 2.5, "N135": -1.55, "sum over the atoms from the gas": -0.21}, "gap_eV": {"r²SCAN+rVV10": 2.23, "HSE06-D3(BJ)": 3.08}, "dipole_e_Å": 0.1, "other_bonds_since_the_reactants": "N74–Hf124, Si86–N153, Si88–H150 and N104–Hf124 formed, and C145–H150 parted"}]}, "structures": {"about": "Positions in Å of the reacting groups and the atoms that hold them, with the vacuum along +z. The slab is periodic in its plane, so two bonded atoms may be printed a cell apart. The minima and saddles are r²SCAN+rVV10's.", "the path's start": "Si65 5.05 9.14 11.62; N74 4.39 7.56 11.60; N83 4.41 12.40 11.58; Si86 1.39 9.85 13.05; Si88 3.91 3.75 12.79; Si89 3.95 11.55 13.00; N95 2.20 11.43 13.15; N101 4.55 9.96 13.03; N104 2.25 6.54 13.00; Hf124 4.12 9.60 15.12; C125 4.87 11.15 18.01; N126 4.21 10.29 17.06; C127 3.63 9.16 17.76; H128 4.16 11.65 18.68; H129 5.57 10.59 18.64; H130 5.45 11.93 17.51; H131 4.36 8.59 18.35; H132 3.16 8.44 17.07; H133 2.82 9.47 18.44; C134 5.98 11.69 14.90; N135 4.53 11.92 14.63; C136 3.99 13.07 15.38; H137 6.14 10.85 15.60; H138 6.53 11.47 13.99; H139 6.41 12.57 15.37; H140 2.99 13.29 15.04; H141 4.60 13.95 15.16; H142 3.98 12.87 16.45; C143 6.62 7.86 16.20; N144 5.41 8.10 15.45; C145 4.54 6.96 15.35; H146 7.23 8.76 16.25; H147 7.22 7.07 15.74; H148 6.40 7.54 17.23; H149 3.60 7.21 14.81; H150 4.98 6.17 14.72; H151 4.27 6.54 16.33; C152 1.31 10.45 15.67; N153 1.86 9.33 14.81; C154 1.11 8.13 15.28; H155 1.90 11.36 15.58; H156 0.28 10.65 15.37; H157 1.33 10.12 16.71; H158 1.46 7.25 14.75; H159 1.24 8.01 16.35; H160 0.05 8.28 15.07", "the saddle": "Si65 5.06 9.13 11.61; N74 4.39 7.56 11.58; N83 4.42 12.37 11.61; Si86 1.35 9.85 13.02; Si88 3.95 3.80 12.85; Si89 3.97 11.51 13.05; N95 2.20 11.41 13.15; N101 4.57 9.90 13.06; N104 2.23 6.58 13.00; Hf124 3.98 9.21 14.99; C125 4.53 10.79 17.86; N126 4.13 9.70 16.99; C127 3.57 8.65 17.82; H128 3.65 11.29 18.30; H129 5.14 10.41 18.69; H130 5.11 11.54 17.33; H131 4.30 8.29 18.56; H132 3.24 7.78 17.24; H133 2.69 9.01 18.39; C134 5.95 11.67 14.96; N135 4.51 11.89 14.68; C136 4.00 13.08 15.37; H137 6.10 10.86 15.70; H138 6.51 11.41 14.06; H139 6.39 12.57 15.37; H140 2.95 13.24 15.11; H141 4.55 13.97 15.04; H142 4.09 12.97 16.45; C143 6.05 7.42 15.82; N144 4.70 7.34 15.26; C145 4.16 6.02 15.32; H146 6.49 8.41 15.65; H147 6.71 6.70 15.33; H148 6.05 7.25 16.90; H149 3.08 6.02 15.24; H150 4.54 5.38 14.47; H151 4.47 5.50 16.24; C152 1.38 10.42 15.68; N153 1.79 9.28 14.77; C154 0.95 8.14 15.24; H155 2.07 11.26 15.61; H156 0.38 10.75 15.38; H157 1.36 10.06 16.70; H158 1.11 7.29 14.59; H159 1.20 7.90 16.27; H160 -0.10 8.45 15.18", "the path's end": "Si65 5.08 9.18 11.62; N74 4.39 7.59 11.70; N83 4.45 12.32 11.65; Si86 1.29 9.90 12.98; Si88 4.12 3.83 12.99; Si89 3.96 11.50 13.15; N95 2.19 11.41 13.19; N101 4.49 9.83 13.11; N104 2.36 6.67 13.10; Hf124 3.68 8.25 14.30; C125 4.32 9.90 17.01; N126 3.83 8.75 16.29; C127 3.25 7.80 17.22; H128 3.60 10.23 17.76; H129 5.26 9.68 17.54; H130 4.48 10.72 16.32; H131 4.02 7.28 17.81; H132 2.66 7.03 16.72; H133 2.58 8.30 17.92; C134 5.99 11.93 14.97; N135 4.59 12.14 14.61; C136 4.01 13.23 15.39; H137 6.09 11.43 15.94; H138 6.51 11.33 14.22; H139 6.51 12.89 15.03; H140 2.94 13.32 15.20; H141 4.47 14.19 15.14; H142 4.17 13.03 16.46; C143 6.13 6.91 15.79; N144 4.82 6.61 15.23; C145 4.33 5.44 15.48; H146 6.60 7.73 15.24; H147 6.79 6.05 15.72; H148 6.03 7.22 16.83; H149 3.28 5.25 15.31; H150 4.68 4.59 14.16; H151 4.85 4.73 16.13; C152 1.48 10.09 15.62; N153 1.61 9.04 14.56; C154 0.52 8.07 14.85; H155 2.31 10.79 15.60; H156 0.55 10.64 15.46; H157 1.44 9.60 16.59; H158 0.23 7.51 13.97; H159 0.83 7.38 15.64; H160 -0.36 8.62 15.19"}, "notes_on_the_results": {"doubts": ["The path's start lies 0.71 eV above the adsorbed complex. No path up to it was converged, so a higher saddle may lie there. Or a much easier way may start from that complex.", "By the path's end, Si88–H150 formed, and C145–H150 parted too. The equation doesn't show that, and the energies include it.", "At the saddle none of the step's own bonds is clearly forming or breaking: each is either well beyond a bond's length or little changed by the unstable mode, in which H151 moves most. So it's either a very loose saddle or that of another motion on the way, such as a group's turning. Values that rest on it are this path's, and a better path may lie lower.", "The repeat by VASP moves the reaction energy to the lowest product found by over 0.15 eV."]}, "run_times": ["search for the step's paths with the learned potential PET-MAD and D3(BJ), 2 runs (160 atoms): 8,435 to 18,728 s each on 16 vCPUs (AMD EPYC, Intel Xeon).", "first guesses at the step's saddles with the learned potential PET-MAD and D3(BJ), 2 runs (160 atoms): 761 to 1,285 s each on 16 vCPUs (AMD EPYC).", "searches for saddles and their ends with a learned potential, and not DFT, 6 runs (160 atoms): 48 to 913 s each on one shared H100.", "relaxations with a learned potential, and not DFT, 3 runs (160 atoms): 49 to 78 s each on one shared H100.", "checks of the proposed structures with the learned potential PET-MAD and D3(BJ), 3 runs (160 atoms): 36 to 3,996 s each on 8 vCPUs (AMD EPYC).", "r²SCAN+rVV10 relaxation in our DFT code, with the learned potential PET-MAD choosing the steps, 11 runs (123 to 160 atoms): 54 to 186 s each on 16 vCPUs (AMD EPYC, AMD EPYC 9755, Intel Xeon).", "r²SCAN+rVV10 single point in our DFT code, with a search for lower electronic states, 19 runs (123 to 160 atoms): 85 to 460 s each on 16 vCPUs (AMD EPYC, AMD EPYC 9755, Intel Xeon).", "r²SCAN+rVV10 relaxation of a molecule in our DFT code, with the learned potential PET-MAD choosing the steps (37 atoms): 147 s on 16 vCPUs (AMD EPYC).", "r²SCAN+rVV10 single point of a molecule in our DFT code, with a search for lower electronic states, 2 runs (37 atoms): 45 to 86 s each on 16 vCPUs (AMD EPYC).", "r²SCAN+rVV10 search for saddles and their ends in our DFT code, with the learned potential PET-MAD choosing the steps, 2 runs (160 atoms): 1,015 to 1,244 s each on 16 vCPUs (AMD EPYC).", "search for the lowest product with the learned potential PET-MAD and D3(BJ) (160 atoms): 1,352 s on 16 vCPUs (AMD EPYC).", "rev-vdW-DF2 single point in our DFT code, with a search for lower electronic states, 2 runs (123 to 160 atoms): 47 to 88 s each on 16 vCPUs (AMD EPYC, AMD EPYC 9755).", "RPBE single point in our DFT code, with a search for lower electronic states, 2 runs (123 to 160 atoms): 25 to 67 s each on 16 vCPUs (AMD EPYC, AMD EPYC 9755).", "HSE06-D3(BJ) single point in our DFT code, with a search for lower electronic states (160 atoms): 13 s on one H100.", "ωB97M-V single point in our DFT code, with a search for lower electronic states (160 atoms): 28 s on one H100.", "rev-vdW-DF2 single point of a molecule in our DFT code, with a search for lower electronic states (37 atoms): 27 s on 16 vCPUs (AMD EPYC).", "RPBE single point of a molecule in our DFT code, with a search for lower electronic states (37 atoms): 30 s on 16 vCPUs (Intel Xeon).", "HSE06-D3(BJ) single point of a molecule in our DFT code, with a search for lower electronic states (37 atoms): 12 s on one H200.", "ωB97M-V single point of a molecule in our DFT code, with a search for lower electronic states (37 atoms): 19 s on one H200.", "HSE06-D3(BJ) single point in our DFT code, with a search for lower electronic states (123 atoms): 18 s on one H200.", "ωB97M-V single point in our DFT code, with a search for lower electronic states (123 atoms): 24 s on one H200.", "rev-vdW-DF2 single points on 3 structures in our DFT code, with a search for lower electronic states, 2 runs (160 atoms): 214 to 222 s each on 16 vCPUs (AMD EPYC).", "RPBE single points on 3 structures in our DFT code, with a search for lower electronic states, 2 runs (160 atoms): 132 s each on 16 vCPUs (AMD EPYC).", "HSE06-D3(BJ) single points on 3 structures in our DFT code, with a search for lower electronic states, 2 runs (160 atoms): 35 to 37 s each on one H200.", "ωB97M-V single points on 3 structures in our DFT code, with a search for lower electronic states, 2 runs (160 atoms): 69 to 71 s each on one H200.", "r²SCAN+rVV10 single points on 3 structures in our DFT code, with a search for lower electronic states, 2 runs (160 atoms): 628 to 966 s each on 16 vCPUs (AMD EPYC).", "r²SCAN+rVV10 force constants by finite differences in our DFT code, 9 runs (37 to 160 atoms): 438 to 2,763 s each on 16 vCPUs (AMD EPYC 9755, Intel Xeon)."]}